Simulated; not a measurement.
{"material": "amorphous Hf₀.₆Ga₀.₄O₁.₁N₀.₄₇ on 4H-SiC", "family": "amorphous insulators on GaN and silicon carbide", "design": {"channel": "4H-SiC", "host": "Hf", "guest": "Ga", "share": 0.4, "nitrogen": 0.3}, "what": "one periodic stack of amorphous Hf₀.₆Ga₀.₄O₁.₁N₀.₄₇ and 4H-SiC(0001), with two interfaces", "formula": "Ga16Hf24C120H24N22O51Si120", "method": "Quenched from the melt with the learned potential PET-MAD, and partly relaxed in r²SCAN with the channel's inner planes held. The barriers use this stack's line-up, HSE06 edges for the channel, and dielectric-dependent PBE0 edges for the vibrating glass. The channel is two mirrored halves, whose backs are capped with hydrogen and face each other across a gap.", "check_against_measurements": {"summary": "Barriers for holes were compared with 18 photoemission values from three groups, mostly of simple oxides on GaN. A change of insulator within one group's values was 0.63 eV off, against 1.03 eV for predicting no change, but among the metal oxides alone it was hardly better than predicting no change. Barriers for electrons failed the same check (1.6 eV off, no better than no change), and oxynitrides, the interface's own dipole and the other properties are unchecked.", "properties": {"barrier for holes": {"bar": "missed, with an error in a change of 0.63 eV, where 0.5 was allowed and predicting no change gives 1.03", "least_change_taken_as_resolved": "0.65 eV"}}, "failed": {"barrier for electrons": "an error in a change of 1.63 eV, against a bar of 0.50 and 1.60 for predicting no change"}}, "known_limit": "Against 12 measured cases on GaN and SiC, ten of this method's conduction edges were within about 0.8 eV, as often high as low. MgO's was about 3 eV too low, and that of an oxide of Al and Ti 1.5 eV too high. So a change in the barrier for electrons between insulators was no better than predicting none.", "caveats": ["By our own rule, a cell is partly crystallised if its cations' strongest Bragg peak is over half a perfect crystal's. Glassy ones have 0.15 to 0.4 of it, and some lie between.", "The hybrid's gaps of these glasses can miss those of real films by about 2 eV either way. Silica's is 9.9 eV against a measured 8.9 (Afanas'ev and Stesmans, 2000), and MgO's barriers on GaN are 2.3 eV for holes and 0.1 for electrons, against a measured 1.2 and 2.8 (Supardan and colleagues, 2019)."], "against_photoemission": "This very pair wasn't compared. In the check's HfO₂ on 4H-SiC, the insulator's conduction edge over the channel's valence edge is 0.23 eV above one group's measured value, and the barrier for holes is 0.57 eV above one group's measured value. Nitrogen moves the valence edge, and this design may miss by another amount.", "quench_ps": 13.8, "partly_crystallised": false, "strongest_bragg_peak_of_the_cations": 0.335, "barriers_ev": {"electrons": 0.308, "holes": 0.863}, "r2scan_gap_at_one_k_point_ev": 2.295, "largest_force_left_ev_angstrom": 0.077, "structure_from_learned_potential": {"lattice_angstrom": [[9.228, 5.328, 0.0], [-9.228, 5.328, 0.0], [0.0, 0.0, 43.47]], "sites_fractional": [["Si", 0.0025, 0.4999, 0.6336], ["Si", 0.1709, 0.8361, 0.6288], ["Si", 0.0023, 0.0061, 0.6309], ["Si", 0.1704, 0.3371, 0.6292], ["Si", 0.3338, 0.6674, 0.6291], ["Si", 0.3324, 0.168, 0.6311], ["Si", 0.5065, 0.5043, 0.6297], ["Si", 0.6683, 0.8357, 0.6301], ["Si", 0.5, 0.0007, 0.6292], ["Si", 0.6654, 0.3345, 0.6301], ["Si", 0.8393, 0.6703, 0.6313], ["Si", 0.8358, 0.1705, 0.6308], ["C", 0.166, 0.6658, 0.6161], ["C", 0.3354, 0.0036, 0.6154], ["C", 0.1674, 0.1688, 0.6158], ["C", 0.3375, 0.5028, 0.6157], ["C", 0.5012, 0.8342, 0.6156], ["C", 0.4988, 0.3342, 0.6156], ["C", 0.6724, 0.6709, 0.6161], ["C", 0.8349, 0.0029, 0.6164], ["C", 0.6681, 0.168, 0.6163], ["C", 0.8364, 0.5017, 0.6173], ["C", 0.003, 0.8381, 0.6167], ["C", 0.0019, 0.3359, 0.6165], ["Si", 0.166, 0.6658, 0.5726], ["Si", 0.3337, 0.001, 0.5722], ["Si", 0.1667, 0.1667, 0.5724], ["Si", 0.3341, 0.5004, 0.5722], ["Si", 0.5002, 0.8333, 0.5722], ["Si", 0.4994, 0.3333, 0.5724], ["Si", 0.6679, 0.6673, 0.5725], ["Si", 0.8337, 0.0006, 0.5727], ["Si", 0.6671, 0.1669, 0.5726], ["Si", 0.8342, 0.5005, 0.5732], ["Si", 0.0001, 0.8343, 0.5727], ["Si", 0.0, 0.334, 0.5728], ["C", 0.1667, 0.5, 0.5581], ["C", 0.3333, 0.8333, 0.5581], ["C", 0.1667, 1.0, 0.5581], ["C", 0.3333, 0.3333, 0.5581], ["C", 0.5, 0.6667, 0.5581], ["C", 0.5, 0.1667, 0.5581], ["C", 0.6667, 0.5, 0.5581], ["C", 0.8333, 0.8333, 0.5581], ["C", 0.6667, 1.0, 0.5581], ["C", 0.8333, 0.3333, 0.5581], ["C", 0.0, 0.6667, 0.5581], ["C", 0.0, 0.1667, 0.5581], ["Si", 0.1667, 0.5, 0.5146], ["Si", 0.3333, 0.8333, 0.5146], ["Si", 0.1667, 1.0, 0.5146], ["Si", 0.3333, 0.3333, 0.5146], ["Si", 0.5, 0.6667, 0.5146], ["Si", 0.5, 0.1667, 0.5146], ["Si", 0.6667, 0.5, 0.5146], ["Si", 0.8333, 0.8333, 0.5146], ["Si", 0.6667, 1.0, 0.5146], ["Si", 0.8333, 0.3333, 0.5146], ["Si", 0.0, 0.6667, 0.5146], ["Si", 0.0, 0.1667, 0.5146], ["C", 0.1667, 0.6667, 0.5001], ["C", 0.3333, 0.0, 0.5001], ["C", 0.1667, 0.1667, 0.5001], ["C", 0.3333, 0.5, 0.5001], ["C", 0.5, 0.8333, 0.5001], ["C", 0.5, 0.3333, 0.5001], ["C", 0.6667, 0.6667, 0.5001], ["C", 0.8333, 0.0, 0.5001], ["C", 0.6667, 0.1667, 0.5001], ["C", 0.8333, 0.5, 0.5001], ["C", 0.0, 0.8333, 0.5001], ["C", 0.0, 0.3333, 0.5001], ["Si", 0.1667, 0.6667, 0.4566], ["Si", 0.3333, 0.0, 0.4566], ["Si", 0.1667, 0.1667, 0.4566], ["Si", 0.3333, 0.5, 0.4566], ["Si", 0.5, 0.8333, 0.4566], ["Si", 0.5, 0.3333, 0.4566], ["Si", 0.6667, 0.6667, 0.4566], ["Si", 0.8333, 0.0, 0.4566], ["Si", 0.6667, 0.1667, 0.4566], ["Si", 0.8333, 0.5, 0.4566], ["Si", 0.0, 0.8333, 0.4566], ["Si", 0.0, 0.3333, 0.4566], ["C", 1.0, 0.5, 0.4423], ["C", 0.1667, 0.8333, 0.4423], ["C", 0.0, 0.0, 0.4423], ["C", 0.1667, 0.3333, 0.4423], ["C", 0.3333, 0.6667, 0.4423], ["C", 0.3333, 0.1667, 0.4423], ["C", 0.5, 0.5, 0.4423], ["C", 0.6667, 0.8333, 0.4423], ["C", 0.5, 1.0, 0.4423], ["C", 0.6667, 0.3333, 0.4423], ["C", 0.8333, 0.6667, 0.4423], ["C", 0.8333, 0.1667, 0.4423], ["Si", 1.0, 0.5, 0.3987], ["Si", 0.1667, 0.8333, 0.3987], ["Si", 0.0, 0.0, 0.3987], ["Si", 0.1667, 0.3333, 0.3987], ["Si", 0.3333, 0.6667, 0.3987], ["Si", 0.3333, 0.1667, 0.3987], ["Si", 0.5, 0.5, 0.3987], ["Si", 0.6667, 0.8333, 0.3987], ["Si", 0.5, 1.0, 0.3987], ["Si", 0.6667, 0.3333, 0.3987], ["Si", 0.8333, 0.6667, 0.3987], ["Si", 0.8333, 0.1667, 0.3987], ["C", 0.1667, 0.6667, 0.3842], ["C", 0.3333, 0.0, 0.3842], ["C", 0.1667, 0.1667, 0.3842], ["C", 0.3333, 0.5, 0.3842], ["C", 0.5, 0.8333, 0.3842], ["C", 0.5, 0.3333, 0.3842], ["C", 0.6667, 0.6667, 0.3842], ["C", 0.8333, 0.0, 0.3842], ["C", 0.6667, 0.1667, 0.3842], ["C", 0.8333, 0.5, 0.3842], ["C", 0.0, 0.8333, 0.3842], ["C", 0.0, 0.3333, 0.3842], ["H", 0.1667, 0.6667, 0.3596], ["H", 0.3333, 0.0, 0.3596], ["H", 0.1667, 0.1667, 0.3596], ["H", 0.3333, 0.5, 0.3596], ["H", 0.5, 0.8333, 0.3596], ["H", 0.5, 0.3333, 0.3596], ["H", 0.6667, 0.6667, 0.3596], ["H", 0.8333, 0.0, 0.3596], ["H", 0.6667, 0.1667, 0.3596], ["H", 0.8333, 0.5, 0.3596], ["H", 0.0, 0.8333, 0.3596], ["H", 0.0, 0.3333, 0.3596], ["Si", 0.9937, 0.5003, 0.9996], ["Si", 0.1649, 0.8324, 0.0009], ["Si", 0.9974, 0.0036, 0.9999], ["Si", 0.1619, 0.331, 0.9981], ["Si", 0.3264, 0.6675, 0.9994], ["Si", 0.3296, 0.1675, 0.0004], ["Si", 0.4963, 0.5005, 0.9995], ["Si", 0.6624, 0.8315, 0.0009], ["Si", 0.4954, 0.0006, 0.9984], ["Si", 0.661, 0.3332, 0.9986], ["Si", 0.832, 0.6689, 0.9982], ["Si", 0.8325, 0.169, 0.0007], ["C", 0.1625, 0.6655, 0.0153], ["C", 0.3321, 0.0013, 0.0144], ["C", 0.163, 0.1671, 0.0141], ["C", 0.3295, 0.5002, 0.013], ["C", 0.4962, 0.8337, 0.0135], ["C", 0.4964, 0.3348, 0.0143], ["C", 0.6643, 0.6659, 0.0135], ["C", 0.8298, 0.9991, 0.0144], ["C", 0.6632, 0.1667, 0.0136], ["C", 0.8277, 0.5012, 0.0137], ["C", 0.9967, 0.8352, 0.0137], ["C", 0.999, 0.3342, 0.0142], ["Si", 0.1661, 0.6662, 0.0581], ["Si", 0.3337, 0.0004, 0.0579], ["Si", 0.1658, 0.1668, 0.0578], ["Si", 0.3323, 0.4997, 0.0573], ["Si", 0.4991, 0.8336, 0.0576], ["Si", 0.4997, 0.3339, 0.0577], ["Si", 0.6665, 0.6661, 0.0577], ["Si", 0.833, 0.9998, 0.0581], ["Si", 0.666, 0.1668, 0.0575], ["Si", 0.8323, 0.5003, 0.0574], ["Si", 0.9991, 0.8335, 0.0576], ["Si", 0.0002, 0.3337, 0.0576], ["C", 0.1667, 0.5, 0.0723], ["C", 0.3333, 0.8333, 0.0723], ["C", 0.1667, 1.0, 0.0723], ["C", 0.3333, 0.3333, 0.0723], ["C", 0.5, 0.6667, 0.0723], ["C", 0.5, 0.1667, 0.0723], ["C", 0.6667, 0.5, 0.0723], ["C", 0.8333, 0.8333, 0.0723], ["C", 0.6667, 1.0, 0.0723], ["C", 0.8333, 0.3333, 0.0723], ["C", 0.0, 0.6667, 0.0723], ["C", 0.0, 0.1667, 0.0723], ["Si", 0.1667, 0.5, 0.1158], ["Si", 0.3333, 0.8333, 0.1158], ["Si", 0.1667, 1.0, 0.1158], ["Si", 0.3333, 0.3333, 0.1158], ["Si", 0.5, 0.6667, 0.1158], ["Si", 0.5, 0.1667, 0.1158], ["Si", 0.6667, 0.5, 0.1158], ["Si", 0.8333, 0.8333, 0.1158], ["Si", 0.6667, 1.0, 0.1158], ["Si", 0.8333, 0.3333, 0.1158], ["Si", 0.0, 0.6667, 0.1158], ["Si", 0.0, 0.1667, 0.1158], ["C", 0.1667, 0.6667, 0.1304], ["C", 0.3333, 0.0, 0.1304], ["C", 0.1667, 0.1667, 0.1304], ["C", 0.3333, 0.5, 0.1304], ["C", 0.5, 0.8333, 0.1304], ["C", 0.5, 0.3333, 0.1304], ["C", 0.6667, 0.6667, 0.1304], ["C", 0.8333, 0.0, 0.1304], ["C", 0.6667, 0.1667, 0.1304], ["C", 0.8333, 0.5, 0.1304], ["C", 0.0, 0.8333, 0.1304], ["C", 0.0, 0.3333, 0.1304], ["Si", 0.1667, 0.6667, 0.1738], ["Si", 0.3333, 0.0, 0.1738], ["Si", 0.1667, 0.1667, 0.1738], ["Si", 0.3333, 0.5, 0.1738], ["Si", 0.5, 0.8333, 0.1738], ["Si", 0.5, 0.3333, 0.1738], ["Si", 0.6667, 0.6667, 0.1738], ["Si", 0.8333, 0.0, 0.1738], ["Si", 0.6667, 0.1667, 0.1738], ["Si", 0.8333, 0.5, 0.1738], ["Si", 0.0, 0.8333, 0.1738], ["Si", 0.0, 0.3333, 0.1738], ["C", 1.0, 0.5, 0.1881], ["C", 0.1667, 0.8333, 0.1881], ["C", 0.0, 0.0, 0.1881], ["C", 0.1667, 0.3333, 0.1881], ["C", 0.3333, 0.6667, 0.1881], ["C", 0.3333, 0.1667, 0.1881], ["C", 0.5, 0.5, 0.1881], ["C", 0.6667, 0.8333, 0.1881], ["C", 0.5, 1.0, 0.1881], ["C", 0.6667, 0.3333, 0.1881], ["C", 0.8333, 0.6667, 0.1881], ["C", 0.8333, 0.1667, 0.1881], ["Si", 1.0, 0.5, 0.2317], ["Si", 0.1667, 0.8333, 0.2317], ["Si", 0.0, 0.0, 0.2317], ["Si", 0.1667, 0.3333, 0.2317], ["Si", 0.3333, 0.6667, 0.2317], ["Si", 0.3333, 0.1667, 0.2317], ["Si", 0.5, 0.5, 0.2317], ["Si", 0.6667, 0.8333, 0.2317], ["Si", 0.5, 1.0, 0.2317], ["Si", 0.6667, 0.3333, 0.2317], ["Si", 0.8333, 0.6667, 0.2317], ["Si", 0.8333, 0.1667, 0.2317], ["C", 0.1667, 0.6667, 0.2462], ["C", 0.3333, 0.0, 0.2462], ["C", 0.1667, 0.1667, 0.2462], ["C", 0.3333, 0.5, 0.2462], ["C", 0.5, 0.8333, 0.2462], ["C", 0.5, 0.3333, 0.2462], ["C", 0.6667, 0.6667, 0.2462], ["C", 0.8333, 0.0, 0.2462], ["C", 0.6667, 0.1667, 0.2462], ["C", 0.8333, 0.5, 0.2462], ["C", 0.0, 0.8333, 0.2462], ["C", 0.0, 0.3333, 0.2462], ["H", 0.1667, 0.6667, 0.2708], ["H", 0.3333, 0.0, 0.2708], ["H", 0.1667, 0.1667, 0.2708], ["H", 0.3333, 0.5, 0.2708], ["H", 0.5, 0.8333, 0.2708], ["H", 0.5, 0.3333, 0.2708], ["H", 0.6667, 0.6667, 0.2708], ["H", 0.8333, 0.0, 0.2708], ["H", 0.6667, 0.1667, 0.2708], ["H", 0.8333, 0.5, 0.2708], ["H", 0.0, 0.8333, 0.2708], ["H", 0.0, 0.3333, 0.2708], ["O", 0.3364, 0.6659, 0.6672], ["Hf", 0.6454, 0.0464, 0.8765], ["N", 0.6667, 0.8357, 0.6705], ["Hf", 0.1649, 0.1863, 0.7005], ["O", 0.6687, 0.3808, 0.8357], ["Ga", 0.9075, 0.3274, 0.6994], ["O", 0.6579, 0.826, 0.9621], ["O", 0.4569, 0.1606, 0.7218], ["N", 0.0839, 0.1449, 0.8838], ["O", 0.3994, 0.1984, 0.8519], ["O", 0.6391, 0.5234, 0.7223], ["O", 0.003, 0.0267, 0.6695], ["Hf", 0.575, 0.6525, 0.7545], ["O", 0.4894, 0.9672, 0.8354], ["O", 0.1804, 0.8397, 0.6663], ["O", 0.3132, 0.6698, 0.9612], ["Hf", 0.8691, 0.388, 0.8201], ["Hf", 0.0609, 0.6875, 0.7006], ["O", 0.0671, 0.0561, 0.7358], ["O", 0.7453, 0.0807, 0.7245], ["N", 0.1678, 0.8329, 0.9624], ["Hf", 0.7751, 0.4777, 0.7556], ["N", 0.3106, 0.6213, 0.8484], ["O", 0.9501, 0.3981, 0.7788], ["O", 0.457, 0.6569, 0.7168], ["Hf", 0.2077, 0.0515, 0.8712], ["O", 0.0809, 0.9994, 0.832], ["O", 0.9862, 0.3446, 0.9086], ["Ga", 0.8697, 0.9284, 0.7647], ["O", 0.1655, 0.3092, 0.8015], ["O", 0.9934, 0.5738, 0.8475], ["N", 0.7596, 0.8201, 0.7282], ["O", 0.6495, 0.3298, 0.6671], ["Hf", 0.6849, 0.9745, 0.8076], ["Hf", 0.337, 0.498, 0.8157], ["Ga", 0.3428, 0.0033, 0.6914], ["N", 0.494, 0.9974, 0.9573], ["O", 0.4985, 0.5149, 0.9604], ["O", 0.8514, 0.6816, 0.6695], ["Hf", 0.2982, 0.8118, 0.9296], ["N", 0.8328, 0.677, 0.9563], ["Ga", 0.4943, 0.8203, 0.6902], ["Hf", 0.9792, 0.1666, 0.923], ["O", 0.7785, 0.499, 0.8992], ["N", 0.4571, 0.8539, 0.8926], ["O", 0.9239, 0.6416, 0.733], ["O", 0.5282, 0.5137, 0.6674], ["Hf", 0.0348, 0.7724, 0.8173], ["O", 0.8241, 0.7076, 0.842], ["Hf", 0.0339, 0.8665, 0.9382], ["Hf", 0.4836, 0.1755, 0.9347], ["Hf", 0.5124, 0.3413, 0.6965], ["O", 0.9852, 0.8644, 0.7811], ["O", 0.6847, 0.8007, 0.7881], ["Hf", 0.5729, 0.401, 0.8763], ["O", 0.7202, 0.1742, 0.8309], ["O", 0.6137, 0.5117, 0.7785], ["O", 0.4248, 0.3164, 0.91], ["Ga", 0.7004, 0.6803, 0.6922], ["O", 0.1979, 0.9002, 0.7211], ["N", 0.1963, 0.806, 0.7854], ["N", 0.0119, 0.5014, 0.6736], ["N", 0.6515, 0.331, 0.959], ["Ga", 0.4454, 0.6633, 0.8885], ["N", 0.1223, 0.6606, 0.9036], ["O", 0.4458, 0.9066, 0.7219], ["N", 0.7796, 0.9655, 0.8489], ["O", 0.5296, 0.9664, 0.7769], ["O", 0.8394, 0.1709, 0.6688], ["Ga", 0.333, 0.3938, 0.9344], ["O", 0.5911, 0.1973, 0.8928], ["Ga", 0.688, 0.559, 0.8179], ["O", 0.8658, 0.5713, 0.7976], ["O", 0.4845, 0.9823, 0.6671], ["Ga", 0.8216, 0.4848, 0.9426], ["Ga", 0.3347, 0.8096, 0.8554], ["O", 0.1937, 0.6368, 0.7254], ["Hf", 0.186, 0.9751, 0.7629], ["N", 0.9847, 0.4976, 0.9611], ["Ga", 0.7822, 0.8134, 0.8722], ["Hf", 0.8276, 0.9932, 0.6992], ["Hf", 0.3339, 0.769, 0.7606], ["Ga", 0.0219, 0.2762, 0.7677], ["O", 0.1815, 0.3445, 0.6669], ["N", 0.8858, 0.093, 0.787], ["N", 0.284, 0.5067, 0.9079], ["Hf", 0.9986, 0.1337, 0.8378], ["O", 0.26, 0.9849, 0.9116], ["O", 0.3323, 0.1754, 0.963], ["N", 0.3236, 0.1623, 0.6712], ["O", 0.1929, 0.8597, 0.8517], ["O", 0.7597, 0.3299, 0.7233], ["Hf", 0.51, 0.1617, 0.8168], ["Ga", 0.1326, 0.4872, 0.9413], ["Hf", 0.1209, 0.4929, 0.8771], ["O", 0.6535, 0.2677, 0.7795], ["O", 0.8332, 0.1527, 0.9632], ["Hf", 0.2488, 0.5011, 0.7032], ["O", 0.3385, 0.3656, 0.7158], ["N", 0.1574, 0.3264, 0.9578], ["Hf", 0.6024, 0.1211, 0.7431], ["N", 0.6208, 0.6564, 0.8953], ["N", 0.0564, 0.3063, 0.7222], ["N", 0.3886, 0.6227, 0.7782], ["O", 0.9558, 0.825, 0.893], ["O", 0.358, 0.1193, 0.786], ["Ga", 0.6621, 0.6711, 0.939], ["O", 0.9979, 0.0095, 0.9603], ["Ga", 0.9562, 0.6483, 0.8841], ["O", 0.5057, 0.4962, 0.8391], ["O", 0.0026, 0.333, 0.8443], ["N", 0.7693, 0.0257, 0.9089], ["Ga", 0.6654, 0.9967, 0.9448]]}, "structure_after_r2scan": {"lattice_angstrom": [[9.228, 5.328, 0.0], [-9.228, 5.328, 0.0], [0.0, 0.0, 43.47]], "sites_fractional": [["Si", 0.0027, 0.4982, 0.6338], ["Si", 0.1693, 0.8342, 0.6292], ["Si", 0.0029, 0.0044, 0.6306], ["Si", 0.1711, 0.3357, 0.6293], ["Si", 0.3342, 0.6661, 0.6294], ["Si", 0.3333, 0.1666, 0.6311], ["Si", 0.5065, 0.502, 0.6298], ["Si", 0.669, 0.8342, 0.6303], ["Si", 0.4996, 0.9982, 0.6297], ["Si", 0.6668, 0.3334, 0.63], ["Si", 0.8381, 0.6685, 0.6314], ["Si", 0.836, 0.1682, 0.6311], ["C", 0.1667, 0.6653, 0.6164], ["C", 0.3352, 0.0015, 0.6157], ["C", 0.1684, 0.1679, 0.6158], ["C", 0.3378, 0.5018, 0.6158], ["C", 0.5016, 0.833, 0.6158], ["C", 0.4998, 0.3329, 0.6156], ["C", 0.6715, 0.6691, 0.616], ["C", 0.8351, 0.0013, 0.6164], ["C", 0.668, 0.166, 0.6166], ["C", 0.8368, 0.5007, 0.6173], ["C", 0.0025, 0.8363, 0.6166], ["C", 0.0023, 0.3342, 0.6167], ["Si", 0.1659, 0.6656, 0.5728], ["Si", 0.3338, 0.0006, 0.5724], ["Si", 0.1669, 0.1667, 0.5724], ["Si", 0.3342, 0.5002, 0.5723], ["Si", 0.5003, 0.8332, 0.5724], ["Si", 0.4995, 0.333, 0.5725], ["Si", 0.6677, 0.667, 0.5726], ["Si", 0.8337, 0.0003, 0.5727], ["Si", 0.6669, 0.1664, 0.5728], ["Si", 0.8344, 0.5003, 0.5733], ["Si", 0.0001, 0.8339, 0.5727], ["Si", 1.0, 0.3337, 0.5729], ["C", 0.1667, 0.5, 0.5581], ["C", 0.3333, 0.8333, 0.5581], ["C", 0.1667, 1.0, 0.5581], ["C", 0.3333, 0.3333, 0.5581], ["C", 0.5, 0.6667, 0.5581], ["C", 0.5, 0.1667, 0.5581], ["C", 0.6667, 0.5, 0.5581], ["C", 0.8333, 0.8333, 0.5581], ["C", 0.6667, 1.0, 0.5581], ["C", 0.8333, 0.3333, 0.5581], ["C", 0.0, 0.6667, 0.5581], ["C", 0.0, 0.1667, 0.5581], ["Si", 0.1667, 0.5, 0.5146], ["Si", 0.3333, 0.8333, 0.5146], ["Si", 0.1667, 1.0, 0.5146], ["Si", 0.3333, 0.3333, 0.5146], ["Si", 0.5, 0.6667, 0.5146], ["Si", 0.5, 0.1667, 0.5146], ["Si", 0.6667, 0.5, 0.5146], ["Si", 0.8333, 0.8333, 0.5146], ["Si", 0.6667, 1.0, 0.5146], ["Si", 0.8333, 0.3333, 0.5146], ["Si", 0.0, 0.6667, 0.5146], ["Si", 0.0, 0.1667, 0.5146], ["C", 0.1667, 0.6667, 0.5001], ["C", 0.3333, 0.0, 0.5001], ["C", 0.1667, 0.1667, 0.5001], ["C", 0.3333, 0.5, 0.5001], ["C", 0.5, 0.8333, 0.5001], ["C", 0.5, 0.3333, 0.5001], ["C", 0.6667, 0.6667, 0.5001], ["C", 0.8333, 0.0, 0.5001], ["C", 0.6667, 0.1667, 0.5001], ["C", 0.8333, 0.5, 0.5001], ["C", 0.0, 0.8333, 0.5001], ["C", 0.0, 0.3333, 0.5001], ["Si", 0.1667, 0.6667, 0.4566], ["Si", 0.3333, 0.0, 0.4566], ["Si", 0.1667, 0.1667, 0.4566], ["Si", 0.3333, 0.5, 0.4566], ["Si", 0.5, 0.8333, 0.4566], ["Si", 0.5, 0.3333, 0.4566], ["Si", 0.6667, 0.6667, 0.4566], ["Si", 0.8333, 0.0, 0.4566], ["Si", 0.6667, 0.1667, 0.4566], ["Si", 0.8333, 0.5, 0.4566], ["Si", 0.0, 0.8333, 0.4566], ["Si", 0.0, 0.3333, 0.4566], ["C", 1.0, 0.5, 0.4423], ["C", 0.1667, 0.8333, 0.4423], ["C", 0.0, 0.0, 0.4423], ["C", 0.1667, 0.3333, 0.4423], ["C", 0.3333, 0.6667, 0.4423], ["C", 0.3333, 0.1667, 0.4423], ["C", 0.5, 0.5, 0.4423], ["C", 0.6667, 0.8333, 0.4423], ["C", 0.5, 1.0, 0.4423], ["C", 0.6667, 0.3333, 0.4423], ["C", 0.8333, 0.6667, 0.4423], ["C", 0.8333, 0.1667, 0.4423], ["Si", 1.0, 0.5, 0.3987], ["Si", 0.1667, 0.8333, 0.3987], ["Si", 0.0, 0.0, 0.3987], ["Si", 0.1667, 0.3333, 0.3987], ["Si", 0.3333, 0.6667, 0.3987], ["Si", 0.3333, 0.1667, 0.3987], ["Si", 0.5, 0.5, 0.3987], ["Si", 0.6667, 0.8333, 0.3987], ["Si", 0.5, 1.0, 0.3987], ["Si", 0.6667, 0.3333, 0.3987], ["Si", 0.8333, 0.6667, 0.3987], ["Si", 0.8333, 0.1667, 0.3987], ["C", 0.1667, 0.6667, 0.3842], ["C", 0.3333, 0.0, 0.3842], ["C", 0.1667, 0.1667, 0.3842], ["C", 0.3333, 0.5, 0.3842], ["C", 0.5, 0.8333, 0.3842], ["C", 0.5, 0.3333, 0.3842], ["C", 0.6667, 0.6667, 0.3842], ["C", 0.8333, 0.0, 0.3842], ["C", 0.6667, 0.1667, 0.3842], ["C", 0.8333, 0.5, 0.3842], ["C", 0.0, 0.8333, 0.3842], ["C", 0.0, 0.3333, 0.3842], ["H", 0.1667, 0.6667, 0.3596], ["H", 0.3333, 0.0, 0.3596], ["H", 0.1667, 0.1667, 0.3596], ["H", 0.3333, 0.5, 0.3596], ["H", 0.5, 0.8333, 0.3596], ["H", 0.5, 0.3333, 0.3596], ["H", 0.6667, 0.6667, 0.3596], ["H", 0.8333, 0.0, 0.3596], ["H", 0.6667, 0.1667, 0.3596], ["H", 0.8333, 0.5, 0.3596], ["H", 0.0, 0.8333, 0.3596], ["H", 0.0, 0.3333, 0.3596], ["Si", 0.9947, 0.498, 0.9998], ["Si", 0.1655, 0.8305, 0.0009], ["Si", 0.998, 0.0017, 0.0003], ["Si", 0.1629, 0.3292, 0.9985], ["Si", 0.3273, 0.6655, 0.9999], ["Si", 0.3303, 0.1657, 0.0007], ["Si", 0.4969, 0.4991, 0.9999], ["Si", 0.663, 0.8296, 0.0011], ["Si", 0.4964, 0.9985, 0.9989], ["Si", 0.662, 0.3314, 0.9991], ["Si", 0.8326, 0.6669, 0.9984], ["Si", 0.8332, 0.167, 0.0009], ["C", 0.1632, 0.6638, 0.0154], ["C", 0.3325, 0.9996, 0.0146], ["C", 0.1639, 0.1653, 0.0144], ["C", 0.3302, 0.4986, 0.0133], ["C", 0.4969, 0.8318, 0.0139], ["C", 0.4969, 0.3334, 0.0145], ["C", 0.6651, 0.6646, 0.0138], ["C", 0.8305, 0.9974, 0.0147], ["C", 0.6642, 0.1652, 0.0139], ["C", 0.8289, 0.4997, 0.0139], ["C", 0.9974, 0.8336, 0.0138], ["C", 0.9994, 0.3324, 0.0145], ["Si", 0.1661, 0.6658, 0.0581], ["Si", 0.3338, 0.0, 0.0578], ["Si", 0.166, 0.1665, 0.0578], ["Si", 0.3323, 0.4994, 0.0574], ["Si", 0.4991, 0.8333, 0.0577], ["Si", 0.4997, 0.3335, 0.0578], ["Si", 0.6666, 0.6658, 0.0577], ["Si", 0.833, 0.9995, 0.0581], ["Si", 0.666, 0.1664, 0.0575], ["Si", 0.8324, 0.5001, 0.0574], ["Si", 0.9992, 0.8331, 0.0576], ["Si", 0.0003, 0.3334, 0.0577], ["C", 0.1667, 0.5, 0.0723], ["C", 0.3333, 0.8333, 0.0723], ["C", 0.1667, 1.0, 0.0723], ["C", 0.3333, 0.3333, 0.0723], ["C", 0.5, 0.6667, 0.0723], ["C", 0.5, 0.1667, 0.0723], ["C", 0.6667, 0.5, 0.0723], ["C", 0.8333, 0.8333, 0.0723], ["C", 0.6667, 1.0, 0.0723], ["C", 0.8333, 0.3333, 0.0723], ["C", 0.0, 0.6667, 0.0723], ["C", 0.0, 0.1667, 0.0723], ["Si", 0.1667, 0.5, 0.1158], ["Si", 0.3333, 0.8333, 0.1158], ["Si", 0.1667, 1.0, 0.1158], ["Si", 0.3333, 0.3333, 0.1158], ["Si", 0.5, 0.6667, 0.1158], ["Si", 0.5, 0.1667, 0.1158], ["Si", 0.6667, 0.5, 0.1158], ["Si", 0.8333, 0.8333, 0.1158], ["Si", 0.6667, 1.0, 0.1158], ["Si", 0.8333, 0.3333, 0.1158], ["Si", 0.0, 0.6667, 0.1158], ["Si", 0.0, 0.1667, 0.1158], ["C", 0.1667, 0.6667, 0.1304], ["C", 0.3333, 0.0, 0.1304], ["C", 0.1667, 0.1667, 0.1304], ["C", 0.3333, 0.5, 0.1304], ["C", 0.5, 0.8333, 0.1304], ["C", 0.5, 0.3333, 0.1304], ["C", 0.6667, 0.6667, 0.1304], ["C", 0.8333, 0.0, 0.1304], ["C", 0.6667, 0.1667, 0.1304], ["C", 0.8333, 0.5, 0.1304], ["C", 0.0, 0.8333, 0.1304], ["C", 0.0, 0.3333, 0.1304], ["Si", 0.1667, 0.6667, 0.1738], ["Si", 0.3333, 0.0, 0.1738], ["Si", 0.1667, 0.1667, 0.1738], ["Si", 0.3333, 0.5, 0.1738], ["Si", 0.5, 0.8333, 0.1738], ["Si", 0.5, 0.3333, 0.1738], ["Si", 0.6667, 0.6667, 0.1738], ["Si", 0.8333, 0.0, 0.1738], ["Si", 0.6667, 0.1667, 0.1738], ["Si", 0.8333, 0.5, 0.1738], ["Si", 0.0, 0.8333, 0.1738], ["Si", 0.0, 0.3333, 0.1738], ["C", 1.0, 0.5, 0.1881], ["C", 0.1667, 0.8333, 0.1881], ["C", 0.0, 0.0, 0.1881], ["C", 0.1667, 0.3333, 0.1881], ["C", 0.3333, 0.6667, 0.1881], ["C", 0.3333, 0.1667, 0.1881], ["C", 0.5, 0.5, 0.1881], ["C", 0.6667, 0.8333, 0.1881], ["C", 0.5, 1.0, 0.1881], ["C", 0.6667, 0.3333, 0.1881], ["C", 0.8333, 0.6667, 0.1881], ["C", 0.8333, 0.1667, 0.1881], ["Si", 1.0, 0.5, 0.2317], ["Si", 0.1667, 0.8333, 0.2317], ["Si", 0.0, 0.0, 0.2317], ["Si", 0.1667, 0.3333, 0.2317], ["Si", 0.3333, 0.6667, 0.2317], ["Si", 0.3333, 0.1667, 0.2317], ["Si", 0.5, 0.5, 0.2317], ["Si", 0.6667, 0.8333, 0.2317], ["Si", 0.5, 1.0, 0.2317], ["Si", 0.6667, 0.3333, 0.2317], ["Si", 0.8333, 0.6667, 0.2317], ["Si", 0.8333, 0.1667, 0.2317], ["C", 0.1667, 0.6667, 0.2462], ["C", 0.3333, 0.0, 0.2462], ["C", 0.1667, 0.1667, 0.2462], ["C", 0.3333, 0.5, 0.2462], ["C", 0.5, 0.8333, 0.2462], ["C", 0.5, 0.3333, 0.2462], ["C", 0.6667, 0.6667, 0.2462], ["C", 0.8333, 0.0, 0.2462], ["C", 0.6667, 0.1667, 0.2462], ["C", 0.8333, 0.5, 0.2462], ["C", 0.0, 0.8333, 0.2462], ["C", 0.0, 0.3333, 0.2462], ["H", 0.1667, 0.6667, 0.2708], ["H", 0.3333, 0.0, 0.2708], ["H", 0.1667, 0.1667, 0.2708], ["H", 0.3333, 0.5, 0.2708], ["H", 0.5, 0.8333, 0.2708], ["H", 0.5, 0.3333, 0.2708], ["H", 0.6667, 0.6667, 0.2708], ["H", 0.8333, 0.0, 0.2708], ["H", 0.6667, 0.1667, 0.2708], ["H", 0.8333, 0.5, 0.2708], ["H", 0.0, 0.8333, 0.2708], ["H", 0.0, 0.3333, 0.2708], ["O", 0.3379, 0.6638, 0.6677], ["Hf", 0.6492, 0.0411, 0.8767], ["N", 0.6688, 0.833, 0.6707], ["Hf", 0.169, 0.1834, 0.7], ["O", 0.6751, 0.3708, 0.8354], ["Ga", 0.9159, 0.3233, 0.6992], ["O", 0.6588, 0.8237, 0.9625], ["O", 0.47, 0.1538, 0.7204], ["N", 0.0855, 0.1335, 0.8848], ["O", 0.4056, 0.1842, 0.8517], ["O", 0.647, 0.5176, 0.7225], ["O", 0.0061, 0.0242, 0.6691], ["Hf", 0.5816, 0.6467, 0.7547], ["O", 0.4942, 0.9582, 0.8365], ["O", 0.1762, 0.8383, 0.6669], ["O", 0.3143, 0.6675, 0.9618], ["Hf", 0.8744, 0.379, 0.8199], ["Hf", 0.0736, 0.6819, 0.7012], ["O", 0.0701, 0.0436, 0.7339], ["O", 0.7698, 0.0838, 0.727], ["N", 0.1666, 0.8288, 0.9623], ["Hf", 0.7832, 0.4734, 0.7556], ["N", 0.3189, 0.6141, 0.8487], ["O", 0.9563, 0.3926, 0.7785], ["O", 0.4706, 0.6457, 0.7152], ["Hf", 0.213, 0.0422, 0.8711], ["O", 0.0835, 0.9906, 0.8325], ["O", 0.9917, 0.3394, 0.9086], ["Ga", 0.875, 0.9226, 0.7647], ["O", 0.1746, 0.3108, 0.8007], ["O", 0.9976, 0.564, 0.8476], ["N", 0.7639, 0.814, 0.7283], ["O", 0.6541, 0.3278, 0.667], ["Hf", 0.6898, 0.9661, 0.808], ["Hf", 0.3471, 0.4942, 0.8153], ["Ga", 0.3445, 0.0052, 0.6902], ["N", 0.4952, 0.9945, 0.9579], ["O", 0.5003, 0.5124, 0.9609], ["O", 0.8471, 0.679, 0.6693], ["Hf", 0.3008, 0.8074, 0.93], ["N", 0.8347, 0.6743, 0.9567], ["Ga", 0.4983, 0.8138, 0.6902], ["Hf", 0.9825, 0.1619, 0.9237], ["O", 0.7823, 0.4912, 0.8994], ["N", 0.4608, 0.8487, 0.8934], ["O", 0.9366, 0.6369, 0.7332], ["O", 0.526, 0.5067, 0.6676], ["Hf", 0.0384, 0.7659, 0.8174], ["O", 0.8271, 0.6985, 0.842], ["Hf", 0.0352, 0.8647, 0.9381], ["Hf", 0.4863, 0.1724, 0.9353], ["Hf", 0.5198, 0.3375, 0.6968], ["O", 0.9902, 0.8583, 0.7812], ["O", 0.6914, 0.7956, 0.7882], ["Hf", 0.5769, 0.3851, 0.8761], ["O", 0.7253, 0.1653, 0.8305], ["O", 0.6191, 0.5073, 0.7789], ["O", 0.4296, 0.3131, 0.91], ["Ga", 0.6954, 0.6736, 0.6921], ["O", 0.2227, 0.8927, 0.7226], ["N", 0.2026, 0.8026, 0.7862], ["N", 0.0145, 0.4978, 0.6738], ["N", 0.6522, 0.3284, 0.9595], ["Ga", 0.4498, 0.6573, 0.889], ["N", 0.1273, 0.6513, 0.9038], ["O", 0.4755, 0.8998, 0.7247], ["N", 0.7824, 0.9576, 0.8499], ["O", 0.5348, 0.9773, 0.7796], ["O", 0.8399, 0.1652, 0.6692], ["Ga", 0.3351, 0.388, 0.9348], ["O", 0.5953, 0.1935, 0.8937], ["Ga", 0.6921, 0.548, 0.8183], ["O", 0.8709, 0.5636, 0.7978], ["O", 0.4821, 0.9761, 0.6678], ["Ga", 0.8227, 0.4815, 0.9427], ["Ga", 0.3384, 0.8011, 0.856], ["O", 0.2067, 0.6314, 0.7256], ["Hf", 0.1907, 0.9676, 0.7628], ["N", 0.9858, 0.4941, 0.9612], ["Ga", 0.7847, 0.8018, 0.8723], ["Hf", 0.8337, 0.9865, 0.6992], ["Hf", 0.3422, 0.7694, 0.761], ["Ga", 0.0282, 0.2707, 0.768], ["O", 0.1861, 0.3423, 0.667], ["N", 0.8937, 0.0863, 0.7881], ["N", 0.2874, 0.5017, 0.9087], ["Hf", 0.0003, 0.1228, 0.8389], ["O", 0.2621, 0.9783, 0.9119], ["O", 0.3343, 0.1722, 0.9633], ["N", 0.3268, 0.161, 0.6712], ["O", 0.1949, 0.8494, 0.8523], ["O", 0.7694, 0.3266, 0.7231], ["Hf", 0.5142, 0.1488, 0.815], ["Ga", 0.1328, 0.4825, 0.9409], ["Hf", 0.126, 0.4844, 0.8768], ["O", 0.661, 0.2648, 0.7788], ["O", 0.8336, 0.15, 0.9635], ["Hf", 0.261, 0.4964, 0.7033], ["O", 0.3445, 0.3563, 0.7166], ["N", 0.1589, 0.3235, 0.9584], ["Hf", 0.6171, 0.1181, 0.7426], ["N", 0.6255, 0.6536, 0.8963], ["N", 0.0661, 0.3036, 0.7222], ["N", 0.3986, 0.6249, 0.7784], ["O", 0.9596, 0.8144, 0.8931], ["O", 0.359, 0.1154, 0.7858], ["Ga", 0.6643, 0.6683, 0.9394], ["O", 0.9986, 0.0052, 0.9609], ["Ga", 0.9616, 0.6395, 0.8842], ["O", 0.5099, 0.4848, 0.8397], ["O", 0.0057, 0.3226, 0.8446], ["N", 0.7725, 0.0229, 0.9095], ["Ga", 0.6661, 0.9938, 0.945]]}, "definitions": "The barrier for holes is the channel's valence edge less the insulator's, and that for electrons is the insulator's conduction edge less the channel's. By our own rule, the glass's valence edge passes over one filled level for every 20 anions, which in oxides usually puts it 0.2 to 0.7 eV under the highest, and with nitrogen can put it further. Its conduction edge passes over up to as many empty levels that are spread over fewer than ten atoms.", "run_times": ["r²SCAN and HSE06 on the channel's crystal (8 atoms): 8 s on 16 vCPUs (Intel Xeon).", "melt, quench and vibrations of the glass with PET-MAD, 6 runs (110 atoms): 937 to 1,235 s each on 4 vCPUs (Intel Xeon).", "r²SCAN relaxation of the glass in the DFT code, 6 runs (110 atoms): 159 to 661 s each on 16 vCPUs (AMD EPYC, Intel Xeon).", "levels of the glass in the DFT code, once with HSE06 and twice with dielectric-dependent PBE0, 6 runs (110 atoms): 504 to 989 s each on 16 vCPUs (AMD EPYC, Intel Xeon).", "melt and quench of the insulator on the channel with PET-MAD, 10 runs (281 atoms): 1,004 to 1,650 s each on 16 vCPUs (AMD EPYC).", "r²SCAN relaxation of the stack in the DFT code, 10 runs (377 atoms): 273 to 536 s each on 16 vCPUs (AMD EPYC, Intel Xeon)."]}